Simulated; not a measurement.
{"formula": "RbMn(CN)3", "space_group": "P2_1/c", "property": "refractive index and optical absorption", "method": {"name": "r²SCAN by independent particles, moved to HSE06's gap, without excitons, local fields, phonons or spin–orbit coupling", "program": "dft", "known_error": "We have no test on magnets, and in our tests on 54 other crystals with direct gaps over 1.2 eV, it missed the refractive index measured below the gap by 3% on average."}, "notes": ["HSE06 can hold up moments and open a false gap in a compound that is really a metal, as many with one d electron or a mixed valence are.", "The onsets share the error of HSE06's gap. In our tests on 44 magnetic insulators of 3d metals, HSE06 missed the measured gap, mostly an edge of absorption, by 0.7 eV on average, and was usually too wide.", "Coordinates of k are in the reciprocal axes of the conventional cell.", "The remaining notes are on the crystal's structure and ground state.", "r²SCAN can choose the wrong magnetic order, or give one to a crystal that really has none."], "caution": "Some of these results are doubtful; see the notes after them.", "structure": {"cell": {"a": 6.989, "b": 7.459, "c": 12.346, "beta": 123.81}, "sites": [["Rb", "4e", 0.2272, 0.0632, 0.7471], ["Mn", "2a", 0, 0, 0], ["Mn", "2d", 0.5, 0, 0.5], ["C", "4e", 0.2548, 0.1528, 0.4731], ["C", "4e", 0.3227, 0.7152, 0.9719], ["C", "4e", 0.3644, 0.0103, 0.3151], ["N", "4e", 0.1074, 0.2475, 0.4575], ["N", "4e", 0.2154, 0.6546, 0.4547], ["N", "4e", 0.2849, 0.0204, 0.203]], "relaxed_in": "r²SCAN", "starting_structure": "a measured one from the Crystallography Open Database"}, "values": {"refractive_index_at_long_wavelengths": 1.89, "electronic_permittivity": 3.56, "refractive_index_at_589_nm": 2.18, "refractive_index_at_589_nm_by_polarisation": {"at 7° from a": 2.1, "along b": 2.15, "nearly perpendicular to the ab plane": 2.28}, "birefringence_at_long_wavelengths": 0.057, "birefringence_at_589_nm": 0.185, "abbe_number": null, "onset_of_direct_absorption_at_1_per_μm_eV": 2.24, "onset_above_band_gap_eV": 0.18, "onset_of_direct_absorption_at_10_per_μm_eV": 2.33, "direct_absorption_at_589_nm_per_μm": 0, "efficiency_of_an_ideal_solar_cell_0.5_μm_thick_by_direct_absorption_percent": 13.7}, "ground_state": {"method": "r²SCAN", "program": "dft", "energy_above_hull_meV_per_atom": 114, "magnetic_order": "ferrimagnetic"}, "notes_on_the_results": {"notes": ["Every transition is moved up by 1.67 eV, which makes the least direct gap 2.24 eV, as in HSE06. The band gap in HSE06 is 2.07 eV, and without phonons nothing is absorbed between the two.", "The transition across r²SCAN's least direct gap, at a point near k = (0.24, 0.27, 0.21), is forbidden or nearly so: its Kane energy 2|p|²/m is under 0.01 eV. The first transition at that point whose mean Kane energy is 1 eV or more lies 2.99 eV higher. But absorption is strong just above that gap, so the transition across the least direct gap doesn't describe the edge.", "The polarisations' onsets lie close together: their spread, from where one reaches 1 per μm to where all do, is 0.01 eV.", "Up to 9 eV, the mean ε₂, smoothed, has 5 peaks, of which the lowest in energy and the most prominent are 2.8 at 2.4 eV, 0.77 at 4.3 eV, 2.2 at 5.3 eV and 3.4 at 6.5 eV.", "The mean index doesn't rise from 656 nm to 486, where it is 2.05 and 1.93, so it has no Abbe number.", "Sunlight (AM1.5G) offers 13.2 mA/cm² above the band gap of 2.07 eV, of which a film 500 nm thick on a mirror, with no reflection at its front, absorbs 8.5 by direct transitions. With only the radiative loss of a perfect absorber with that gap, a film's efficiency would be 13.7%. That is as uncertain as the absorption near the edge.", "The shift exceeds the gap that it corrects, so the strength of the absorption near the edge is uncertain. Where that absorption is strong, the index is uncertain too, even at long wavelengths. In a magnet one shift for all transitions is crude, and those within an ion's own shell, which colour many such crystals, are missing.", "The remaining notes are on the crystal's structure and ground state.", "Without a U, the gap in r²SCAN of a compound with moments on an open d shell can be several times too narrow."]}, "run_times": {"this_property": ["HSE06 single point with band energies (32 atoms, 18 k-points, bands at 7 k-points, spin-polarised): 2.5 min on 16 vCPUs (AMD EPYC).", "r²SCAN single point with independent-particle optics, 2 runs (32 atoms, 72 k-points, spin-polarised): 1.9 min (1 k-point for the optics, 63 empty bands) and 60 min (128 empty bands) on 16 vCPUs (AMD EPYC).", "Together these used 17 vCPU-hours."]}}